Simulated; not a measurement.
{"formula": "Ti5AuGa2", "space_group": "I4/mcm", "property": "magnetic ground state among collinear orders", "method": {"name": "r²SCAN", "program": "dft", "known_error": "On metals with no moment on V to Ni or in an f shell in our tests, it told rightly whether a magnet has a net moment or is an antiferromagnet in 4 of 7, gave moments to 7 of 18 that have no magnetic order, and made weak magnets' moments several times too large. Its competing phases and elements may have used any of our builds. Put on one zero, their energies agreed within 0.13 meV per atom in nine of ten, but about one magnetic run in fifty ended in another state."}, "notes": ["The moments are spins alone, and a site's is that within a sphere whose radius is about 0.4 of its atom's shortest bond.", "A label such as Ti2 counts that element's sites, in the structure's order.", "The values with spin–orbit coupling rest on a further run, with no atom moved and the spins started along c. All the others leave it out.", "r²SCAN can give a metal moments that are too large, or that the real one lacks, and can choose the wrong order."], "caution": "Some of these results are doubtful; see the notes after them.", "structure": {"cell": {"a": 6.935, "c": 11.14}, "sites": [["Ti", "4c", 0, 0, 0], ["Ti", "16l", 0.1582, 0.6582, 0.1567], ["Au", "4a", 0, 0, 0.25], ["Ga", "8h", 0.362, 0.862, 0]], "relaxed_in": "r²SCAN", "starting_structure": "a calculated one from the Alexandria database"}, "values": {"magnetic_order": "antiferromagnetic", "kind_of_order_is_decided_in_this_method": true, "net_moment_μB_per_formula_unit": 0.0, "site_moments_μB": {"Ti2": [0.77, -0.77]}, "with_spin_orbit": {"sizes_of_spin_moments_μB": {"Ti": {"from": 0.02, "to": 0.76}}}, "without_it_on_the_same_k_points": {"sizes_of_spin_moments_μB": {"Ti": {"from": 0.0, "to": 0.77}}}, "list_of_orders": [{"order": "the ground state's order (spins opposed in none of the Ti2–Ti2 pairs at 2.73 Å, half at 3.03 Å, all at 3.12 Å and all at 3.53 Å)", "energy_meV_per_magnetic_atom": -5.1}, {"order": "parallel spins", "energy_meV_per_magnetic_atom": 0}, {"order": "spins opposed in none of the Ti2–Ti2 pairs at 2.73 Å, half at 3.03 Å, half at 3.12 Å, 1/4 of the Ti1–Ti2 pairs at 3.14 Å and half of the Ti2–Ti2 pairs at 3.53 Å", "energy_meV_per_magnetic_atom": 7.3}, {"order": "spins opposed in all of the Ti2–Ti2 pairs at 2.73 Å, half at 3.03 Å, all at 3.12 Å and all at 3.53 Å (0.6 μB on only 4/5 of the Ti)", "energy_meV_per_magnetic_atom": 55}]}, "ground_state": {"method": "r²SCAN", "program": "dft", "energy_above_hull_meV_per_atom": 68}, "notes_on_the_results": {"notes": ["By their coarse meshes of k-points, the list's energies can be several meV off.", "Spins are parallel out to 2.75 Å, and opposed in half of the Ti2–Ti2 pairs at 3.02 Å and in all at 3.10 Å.", "This is the lowest state found from 66 collinear starts. The list's distances and energies, per magnetic atom, are from rougher runs with fewer k-points, on the structure relaxed from parallel spins. With the two compared states relaxed and with the full k-points, this state lies 6.8 meV per magnetic atom below parallel spins. The list leaves out further states, from +19.0 up. The atoms that count as magnetic here are 4/5 of the Ti.", "In its magnetic order, a distortion strains the crystal by up to 0.2%, which is averaged out in the structure that is given."]}}